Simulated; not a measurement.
{"reaction": "[Sn(OH)₆]²⁻ + C₂H₅NO₂ ⇌ [Sn(C₂H₄NO₂)(OH)₅]²⁻ + H₂O", "what": "Exchange of hydroxide, oxide or water for C₂H₅NO₂, to give Sn(IV) with 1 × glycinate, at a net charge of −2", "ligand": {"name": "glycinate", "as_a_neutral_molecule": "C₂H₅NO₂", "SMILES_without_its_movable_protons,_and_with_its_donors_numbered": "[NH2:1]CC([O-:2])=[O:3]"}, "about": "An equilibrium in water at 25 °C and infinite dilution, of the sort that decides what wet etches, cleans and polishes dissolve and keep in solution. A complex here has one central atom, and is given in its lowest form found, with whatever number of bound waters that has. Ions and ligands are crossed to fill series, so many of these species would really precipitate, polymerise or react further, or form too slowly to be seen, and none of that is considered.", "series": ["Exchange of hydroxide, oxide or water for C₂H₅NO₂, to give M(IV) with 1 × glycinate, at a net charge of −2", "Exchange of hydroxide, oxide or water for L, with a charge of 0, to give Sn(IV) with 1 × L, at a net charge of −2", "Exchange of hydroxide, oxide or water for C₂H₅NO₂, to give Sn(IV) with n × glycinate, at a net charge of −2", "Exchange of hydroxide, oxide or water for C₂H₅NO₂, to give Sn(IV) with 1 × glycinate, at a net charge of q"], "method": {"solvent": "There are two models of the water, both inside a continuum. The fuller one gives each solute 12 explicit outer waters, beyond any that are bound to its centre. The other has no outer waters. The continuum has no hydrogen bonds, and hydrates small or highly charged ions too weakly, so without outer waters a reaction that neutralises charge is often too favourable by many powers of ten.", "structures": "The learned potential OrbMol-v2, with a cheap continuum and corrections from DFT, searched the number of bound waters, the donors, the protons' places, the shape and the conformation. The lowest forms were then relaxed in B3LYP-D4 by PySCF, in C-PCM water with SMD's radii, with def2-SVP on H to F, def2-TZVP on heavier atoms (less the main groups' f functions), and diffuse functions on N, chalcogens and halogens. They were ranked by their free energy in ωB97M-V, the main method, less 8 kJ/mol for each bound water, which is our estimate of its gain from outer waters. The lowest was given outer waters, as were any close second and any likely form with one or two more bound waters, which may last only among outer ones. The lowest of those was then taken, by that method and the potential's vibrations, or by DFT's own where those were in doubt. It's used in every method. The model with no outer waters uses the form from which that cluster was begun, which needn't be its own lowest. Except under its clusters, a species is described below as it is with no outer waters.", "outer_waters": "The learned potential searched about 250 arrangements of the outer waters on that form, and B3LYP-D4 relaxed the whole of the likeliest cluster in which the solute keeps its protons and ligands. Its vibrations are from one-sided differences of DFT's forces, less the potential's estimate of their anharmonic error. A solute X has the chemical potential of X(H₂O)₁₂, less that of (H₂O)₁₂ at a twelfth of the liquid's concentration. One minimum so stands for the liquid's many arrangements. Bound waters may come off as it relaxes, which leaves more than 12 outer ones, and those further ones are subtracted at water's own chemical potential. The solute's conformation isn't searched again among the waters, so it may keep an inner hydrogen bond that they would really open. A free ligand, or an ion with only water's ligands, usually has the mean of two or three independent searches. Any CCSD(T) value with outer waters is ωB97M-V's, plus what CCSD(T) changes in the reaction without them, in which each proton is for this counted as H₃O⁺ less H₂O. There is none if a species has another form among the waters.", "free_energies": "All methods share the terms for nuclear motion: a rigid rotor with B3LYP-D4's unscaled harmonic vibrations, from differences of its forces, with Grimme's free-rotor entropy for modes under about 100 cm⁻¹. Small imaginary wavenumbers, which waters' nearly free turns often give, count as real. The terms include the spin's multiplicity and the symmetry number, which for a complex and its clusters is that of its donors on the nearest ideal polyhedron, halved if it's chiral and its ligand isn't. A linear complex has the whole molecule's, if that is larger. Other forms, conformers and orbital degeneracy aren't counted. Solutes are at 1 mol/L, and water is the pure liquid.", "energies": "Final energies are single points by PySCF, in the def2-TZVPD basis with density fitting, in SMD's continuum of water at 25 °C, with SMD18's radii for Br and I and at least 2 Å for each metal. Elements past Kr have def2's scalar-relativistic core potentials, and there is no other relativity, no spin–orbit coupling and no counterpoise correction. The second continuum is C-PCM, with 1.2 times the van der Waals radii (1.32 Å for H, and at least 2.4 Å for metals) and no surface tensions. The values in a vacuum are on the same structures. There most ions with two or more negative charges don't bind their last electrons, which only the basis holds in. CCSD(T) is a composite estimate of its basis limit in a vacuum, with ωB97M-V's solvation energy added: Hartree–Fock in quadruple zeta, MP2's correlation extrapolated from triple and quadruple zeta (both by PySCF), and Psi4's DLPNO-CCSD(T) less its local MP2 in triple zeta, with its normal cut-offs, but for a tight one on pairs and looser ones on triples. The bases are jun-cc-pV(n+d)Z for H, B to F and Al to Cl, cc-pwCVnZ for the d block, and aug-cc-pwCVnZ less its highest diffuse shell for the heavier p block, with core potentials from Cu on. The d block's outer cores and the heavier p block's d shells are correlated, and other cores are frozen. On 14 small reactions of ours, the local approximation was 0.014 eV (0.6% of their mean size) from canonical CCSD(T) on average, and at most 0.04 eV (3%), and bound every complex a little too weakly.", "water": "With outer waters, a water molecule's chemical potential is the step from (H₂O)₁₂ to (H₂O)₁₃, by the means of about 16 searches of each. Without them, it's that of one molecule in the continuum, at 55.34 mol/L.", "properties": "Charges, spins and Wiberg's bond orders are of ωB97M-V's orbitals in SMD, in intrinsic atomic orbitals that are built on the free atoms' Hartree–Fock orbitals. The frontier levels are that calculation's too, where the lowest empty one is often a diffuse state, and the dipole is about the centre of mass.", "tests": "Of 464 species that were searched again with twice the starts, 13 came out over 14 kJ/mol lower with outer waters, which is 2.5 powers of ten in a constant, and 13 as much higher. The largest fall was 25 kJ/mol. Of 925 searches of outer waters on ions that had several, 1 ended over 25 kJ/mol above their middle one, or the lower of two. Such a stray is left out, but wouldn't be noticed in a complex with a ligand, which nearly always has only one. In 189 reactions with no outer waters, ωB97M-V/def2-QZVPPD was 2.9 kJ/mol from the main method on average (4.2% of their free energies' mean size). In 189 reactions with no outer waters, ωB97M-V by Psi4 was 0.9 kJ/mol from the main method on average (1.3% of their free energies' mean size).", "runs": "The runs below include those on rival forms, whose warnings needn't apply to the forms that are used."}, "results": [{"model": "with 12 outer waters", "equation": "[Sn(OH)₆]²⁻ + C₂H₅NO₂ ⇌ [Sn(C₂H₄NO₂)(OH)₅]²⁻ + H₂O", "known_error": "We found too few measured constants of this sort to check it. As a rough guide, this is the check of our binding constants. Against 553 binding constants that were measured, or follow from measured constants, ωB97M-V's values with 12 outer waters were 2.5 powers of ten off on average (50% of their mean size), with a mean error of +1.8.", "scatter": "Independent searches of one solute's outer waters scatter by about 6 kJ/mol, which here is a standard deviation of about 1.3 in the value.", "log₁₀ K of exchange": {"ωB97M-V": 1.1, "PBE0-D3(BJ)": 0.4, "r²SCAN-D4": -1.0, "CCSD(T)": 1.1}, "agreement": "The 4 methods differ in sign, and span 2.1, or 191% of ωB97M-V's value. They share the structures and the model of the water, whose errors aren't in that spread."}, {"model": "with no outer waters", "equation": "[Sn(OH)₆]²⁻ + C₂H₅NO₂ ⇌ [Sn(C₂H₄NO₂)(OH)₅]²⁻ + H₂O", "known_error": "We found too few measured constants of this sort to check it. As a rough guide, this is the check of our binding constants. Against 553 binding constants that were measured, or follow from measured constants, ωB97M-V's values with no outer waters were 9.3 powers of ten off on average (185% of their mean size), with a mean error of +9.3.", "log₁₀ K of exchange": {"ωB97M-V": 3.8, "PBE0-D3(BJ)": 4.1, "r²SCAN-D4": 3.3, "LC-ωPBE-D3(BJ)": 3.9, "CCSD(T)": 3.8}, "agreement": "The 5 methods agree in sign, and span 0.8, or 21% of ωB97M-V's value. They share the structures and the model of the water, whose errors aren't in that spread.", "in_another_continuum": {"ωB97M-V in C-PCM": 7.1}}], "free_energy's_parts_kJ_per_mol": {"ωB97M-V energy in a vacuum": -262.1, "ωB97M-V SMD solvation": 224.2, "B3LYP-D4 nuclear motion, with spin and symmetry": 15.9, "total with no outer waters": -21.9, "ωB97M-V change to the model with outer waters": 15.7, "total with 12 outer waters": -6.2}, "species": [{"species": "[Sn(OH)₆]²⁻", "spin": "singlet", "coordination_number": 6, "shape": "octahedral", "bonds_to_the_centre": [{"donor": "OH", "B3LYP-D4_lengths_Å": [2.088, 2.088, 2.088, 2.101, 2.101, 2.102], "ωB97M-V_bond_orders": [0.5, 0.5, 0.5, 0.49, 0.49, 0.49]}], "ωB97M-V_charges_e": {"Sn": 1.9, "OH, on average": -0.65}, "most_positive_proton": {"on": "O", "ωB97M-V_charge_e": 0.371, "B3LYP-D4_bond_length_Å": 0.969}, "ωB97M-V_levels_eV": {"highest filled": -9.989, "lowest empty": 0.61}, "ωB97M-V_dipole_D": 6.1, "ωB97M-V_SMD_solvation_energy_kJ_per_mol": -931.0, "CCSD_T1_diagnostic": 0.016, "B3LYP-D4_zero_point_energy_kJ_per_mol": 197.1, "B3LYP-D4_symmetric_stretch_of_the_bonds_to_the_centre_cm⁻¹": 502, "symmetry_number": 24, "searched": {"relaxations by the learned potential": 264, "constitutions ranked by DFT": 5, "forms that DFT began to relax": 5}, "its_clusters_with_outer_waters": [{"hydrogen_bonds_given_to_the_outer_waters": 6, "hydrogen_bonds_taken_from_them": 10, "ωB97M-V_charge_on_them_e": -0.72, "B3LYP-D4_bonds_to_the_centre_Å": {"OH": [2.075, 2.079, 2.095, 2.101, 2.102, 2.108]}, "ωB97M-V_chemical_potential_less_that_with_no_outer_waters_kJ_per_mol": -36.4}, {"hydrogen_bonds_given_to_the_outer_waters": 5, "hydrogen_bonds_taken_from_them": 10, "ωB97M-V_charge_on_them_e": -0.75, "B3LYP-D4_bonds_to_the_centre_Å": {"OH": [2.063, 2.078, 2.1, 2.107, 2.107, 2.112]}, "ωB97M-V_chemical_potential_less_that_with_no_outer_waters_kJ_per_mol": -35.8}, {"hydrogen_bonds_given_to_the_outer_waters": 6, "hydrogen_bonds_taken_from_them": 10, "ωB97M-V_charge_on_them_e": -0.72, "B3LYP-D4_bonds_to_the_centre_Å": {"OH": [2.079, 2.08, 2.092, 2.097, 2.098, 2.111]}, "ωB97M-V_chemical_potential_less_that_with_no_outer_waters_kJ_per_mol": -33.5}]}, {"species": "C₂H₅NO₂", "spin": "singlet", "the_ligands'_movable_protons_are_on": {"amine N": 1}, "most_positive_proton": {"on": "N", "ωB97M-V_charge_e": 0.39, "B3LYP-D4_bond_length_Å": 1.029}, "ωB97M-V_most_negative_donor's_charge_e": -0.76, "ωB97M-V_levels_eV": {"highest filled": -9.966, "lowest empty": 1.012}, "ωB97M-V_dipole_D": 15.44, "ωB97M-V_SMD_solvation_energy_kJ_per_mol": -195.6, "CCSD_T1_diagnostic": 0.016, "B3LYP-D4_zero_point_energy_kJ_per_mol": 213.5, "symmetry_number": 1, "searched": {"relaxations by the learned potential": 264, "constitutions ranked by DFT": 4, "forms that DFT began to relax": 11}, "its_clusters_with_outer_waters": [{"hydrogen_bonds_given_to_the_outer_waters": 3, "hydrogen_bonds_taken_from_them": 3, "ωB97M-V_charge_on_them_e": -0.06, "ωB97M-V_chemical_potential_less_that_with_no_outer_waters_kJ_per_mol": -8.4}, {"hydrogen_bonds_given_to_the_outer_waters": 2, "hydrogen_bonds_taken_from_them": 3, "ωB97M-V_charge_on_them_e": -0.11, "ωB97M-V_chemical_potential_less_that_with_no_outer_waters_kJ_per_mol": -5.4}, {"hydrogen_bonds_given_to_the_outer_waters": 3, "hydrogen_bonds_taken_from_them": 5, "ωB97M-V_charge_on_them_e": -0.12, "ωB97M-V_chemical_potential_less_that_with_no_outer_waters_kJ_per_mol": -6.4}]}, {"species": "[Sn(C₂H₄NO₂)(OH)₅]²⁻", "spin": "singlet", "coordination_number": 6, "shape": "octahedral", "opposite_each_other": ["OH and OH", "OH and OH", "OH and amine N of C₂H₄NO₂"], "bonds_to_the_centre": [{"donor": "amine N of C₂H₄NO₂", "B3LYP-D4_lengths_Å": [2.329], "ωB97M-V_bond_orders": [0.32]}, {"donor": "OH", "B3LYP-D4_lengths_Å": [2.065, 2.068, 2.074, 2.079, 2.084], "ωB97M-V_bond_orders": [0.54, 0.53, 0.53, 0.52, 0.51]}], "ωB97M-V_charges_e": {"Sn": 1.9, "C₂H₄NO₂": -0.72, "OH, on average": -0.64}, "most_positive_proton": {"on": "O", "ωB97M-V_charge_e": 0.376, "B3LYP-D4_bond_length_Å": 0.969}, "ωB97M-V_levels_eV": {"highest filled": -9.714, "lowest empty": 0.629}, "ωB97M-V_dipole_D": 13.66, "ωB97M-V_SMD_solvation_energy_kJ_per_mol": -871.6, "CCSD_T1_diagnostic": 0.0159, "B3LYP-D4_zero_point_energy_kJ_per_mol": 350.4, "symmetry_number": 4, "searched": {"relaxations by the learned potential": 176, "constitutions ranked by DFT": 8, "forms that DFT began to relax": 7}, "B3LYP-D4_harmonic_wavenumbers_cm⁻¹": "37 54 96 109 122 126 138 153 158 179 182 192 197 209 216 222 232 267 339 421 458 490 498 505 514 547 578 593 708 760 779 788 803 899 970 1010 1081 1124 1180 1299 1361 1416 1458 1555 1586 3044 3134 3470 3541 3580 3797 3799 3799 3804", "B3LYP-D4_atoms_Å": "Sn 0.000 0.000 0.000; N 2.150 -0.459 -0.769; C 2.660 -1.839 -0.744; C 2.998 -2.337 0.667; O 3.087 -1.487 1.596; O 3.207 -3.573 0.783; H 2.154 -0.113 -1.732; H 2.790 0.148 -0.247; H 3.585 -1.918 -1.340; H 1.919 -2.510 -1.198; O -0.315 -1.998 0.429; O 0.412 1.957 -0.588; O -1.885 0.495 0.711; O 0.848 0.267 1.864; O -0.622 -0.391 -1.945; H -0.578 -2.471 -0.375; H 0.788 2.440 0.164; H -2.045 1.438 0.556; H 1.660 -0.279 1.891; H -0.602 0.427 -2.465", "its_clusters_with_outer_waters": [{"hydrogen_bonds_given_to_the_outer_waters": 5, "hydrogen_bonds_taken_from_them": 12, "ωB97M-V_charge_on_them_e": -0.85, "B3LYP-D4_bonds_to_the_centre_Å": {"amine N of C₂H₄NO₂": [2.283], "OH": [2.055, 2.066, 2.086, 2.095, 2.097]}, "ωB97M-V_chemical_potential_less_that_with_no_outer_waters_kJ_per_mol": -35.2}], "the_first_cluster's_B3LYP-D4_atoms_Å": "Sn 0.000 0.000 0.000; N 2.144 -0.112 -0.776; C 2.927 -1.342 -0.566; C 3.206 -1.657 0.901; O 3.211 -0.701 1.732; O 3.464 -2.856 1.185; H 2.066 0.043 -1.789; H 2.655 0.696 -0.405; H 3.910 -1.251 -1.061; H 2.402 -2.186 -1.026; O 0.186 -1.917 0.717; O -0.003 1.941 -0.794; O -1.943 0.176 0.679; O 0.764 0.714 1.804; O -0.586 -0.712 -1.882; H -0.298 -2.532 0.138; H 0.409 2.563 -0.166; H -2.393 0.896 0.201; H 1.622 0.267 1.951; H -1.367 -0.223 -2.185; O 3.123 -3.682 3.814; H 3.272 -3.432 2.872; H 3.012 -2.808 4.242; O 1.284 -0.165 -3.792; H 0.570 -0.449 -3.167; H 1.248 0.816 -3.725; O 1.946 -4.836 -0.015; H 1.057 -4.450 -0.048; H 2.502 -4.121 0.376; O -2.615 2.552 -1.042; H -2.891 2.238 -1.916; H -1.631 2.399 -1.016; O 1.574 3.186 1.365; H 1.364 3.800 2.085; H 1.229 2.291 1.655; O 2.877 -0.917 4.435; H 3.049 -0.836 3.463; H 3.664 -0.544 4.858; O 4.061 1.879 0.985; H 3.269 2.433 1.151; H 3.804 0.989 1.310; O -1.560 -3.220 -1.322; H -2.270 -2.937 -0.702; H -1.211 -2.358 -1.660; O 1.063 2.552 -3.167; H 0.646 2.336 -2.283; H 0.384 3.044 -3.652; O -0.497 -2.418 3.288; H -0.575 -1.517 3.666; H -0.244 -2.250 2.343; O -3.329 -2.105 0.543; H -4.212 -1.888 0.211; H -2.845 -1.229 0.592; O -0.598 0.320 4.065; H 0.038 0.482 4.777; H -0.091 0.507 3.224"}], "run_times": ["a search by a learned potential (OrbMol-v2, with a cheap continuum), with single points by B3LYP-D4 in C-PCM water in PySCF, 4 runs (3 to 13 atoms): 18 to 89 s each on 8 vCPUs (AMD EPYC, Intel Xeon).", "relaxation of the likeliest forms by B3LYP-D4 in C-PCM water, in PySCF, 2 runs (13 to 20 atoms): 133 to 799 s each on 8 vCPUs (AMD EPYC, Intel Xeon).", "a search by a learned potential (OrbMol-v2, with a cheap continuum), with single points and forces by B3LYP-D4 in C-PCM water in PySCF, 2 runs (13 to 23 atoms): 128 to 442 s each on 8 vCPUs (AMD EPYC).", "relaxation of the likeliest forms by B3LYP-D4 in C-PCM water, in PySCF, 3 runs (3 to 10 atoms): 17 to 198 s each on 4 vCPUs (AMD EPYC).", "vibrations by B3LYP-D4 in C-PCM water, in PySCF, 2 runs (3 to 10 atoms): 5 to 87 s each on 4 vCPUs (AMD EPYC).", "def2-TZVPD single points in PySCF, in four functionals in SMD water, and in ωB97M-V also in C-PCM and a vacuum, 9 runs (3 to 20 atoms): 11 to 766 s each on 4 vCPUs (AMD EPYC, Intel Xeon).", "vibrations by B3LYP-D4 in C-PCM water, in PySCF, 2 runs (13 to 20 atoms): 118 to 1,502 s each on 16 vCPUs (AMD EPYC, Intel Xeon).", "a search of outer waters by a learned potential (OrbMol-v2, with a cheap continuum), 7 runs (46 to 56 atoms): 632 to 1,175 s each on 32 vCPUs (AMD EPYC, Intel Xeon).", "relaxation with outer waters by B3LYP-D4 in C-PCM water, in PySCF, 7 runs (46 to 56 atoms): 357 to 1,751 s each on 16 vCPUs (AMD EPYC).", "vibrations with outer waters by B3LYP-D4 in C-PCM water, in PySCF, 12 runs (46 to 56 atoms): 1,184 to 2,085 s each on 32 vCPUs (AMD EPYC, Intel Xeon).", "def2-TZVPD single points in PySCF, in three functionals in SMD water, 6 runs (46 to 49 atoms): 569 to 867 s each on 16 vCPUs (AMD EPYC).", "def2-TZVPD single points in PySCF, in three functionals in SMD water (56 atoms): 1,055 s on 32 vCPUs (Intel Xeon)."]}